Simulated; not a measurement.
{"material": "HfO2 with Lu on 6.25% of the cation sites and compensating vacancies on 1.56% of the O sites, stress-free", "series": ["HfO2 with 2 X on cation sites and 1 anion vacancy, in a cell of 32 formula units, stress-free: the element X changes", "Fluorite oxides with 2 Lu on cation sites and 1 anion vacancy, in a cell of 32 formula units, stress-free: the host changes", "HfO2 with 2n Lu on cation sites and n anion vacancies, in a cell of 32 formula units, stress-free: the number n changes"], "method": "Plane-wave PAW DFT in our DFT code, with static nuclei, in a neutral periodic cell of 32 formula units, Hf30Lu2O63. Structures were searched with the learned potential PET-MAD, which also proposed the steps, and relaxed on r²SCAN+rVV10's forces at the k-point (¼, ¼, ¼). Values in r²SCAN, PBEsol and LDA are each relaxed again in that functional, on its own lattice, and HSE06's are single points on the r²SCAN+rVV10 structures. Energies, gaps and charges are taken on four k-points that include Γ, after a search for lower electronic states, which also tries spin in the main method, and in the others if the gap is narrow. A gap is between the last filled and the first empty level there, a defect's included. The smooth cutoff is centred at 570 eV, or 510 eV in HSE06. The cell's edges are free and its angles held. The polar phase's long axis is a, its polar and spacer layers alternate along b, and its polar axis is c. Space groups are those of the pure oxides. The starting state was tested for a plateau by relaxing its atoms further, towards 0.001 eV/Å, and then its cell if they moved, and any fall of over 0.5 meV per formula unit was kept. The reversed states and any minimum on a route weren't tested so. The cations are in one fixed quasi-random arrangement. Coordinations are Hoppe's effective ones, with their weighted bond lengths. The dopants' and vacancies' sites aren't searched again in the reversed state, so it can differ in energy. Uniform reversal is a climbing elastic band on which the rows of anions along c are held in step, as is the ions' net shift along a and b. The atoms are otherwise free. A barrier is its top over the starting state. That top wasn't tested for a second unstable direction, so a lower way may lie beside it. The polarisation is half the charge that a reversal moves along c, by Berry phases. Those phases, and the images' and the reversed state's energies, are at (¼, ¼, ¼). The steepest slope is the field along c at which the band's own path would run downhill throughout. Nothing is relaxed in a field, so it only estimates the intrinsic coercive field. Real films switch by nuclei and moving walls, at lower fields. The free path holds no atoms, and its barrier depends on the cell's size. It was searched with PET-MAD, on which its way between the saddles rests. The other methods have only the saddle that is highest in the main one.", "known_errors": ["The checks against measurements give mean differences, for r²SCAN+rVV10 unless another method is named. Our marks were set beforehand. A value's is in brackets, and changes between compositions or stresses have to be within 50% of their size, with 80% going the right way.", "The polarisation by the tetragonal route, against spontaneous ones inferred from Y-doped HfO2 films: 12% off on 3 values (mark 20%). This met our marks.", "That polarisation, against √3 times the remanent one of (111) HfO2 films with Ce, Y or Zr: 2.1 times as large on 5 values (mark 20%); the changes are 46% off; 2 of 2 go the right way. This missed our marks. A remanent value counts only the part of a film that is polar and switches.", "The steepest slope of a uniform reversal's energy against its polarisation, on the route where it's least, against the coercive fields along c of (111) HfO2 films with Ce, Y or Zr: 7.7 times as large on 5 values (mark 50%). This missed our marks. Films switch by nuclei and moving walls.", "Barriers have no measured values. Other dopants weren't checked, nor the effects of vacancies or strain.", "VASP's r²SCAN+rVV10 differs by 4% on 22 barriers (of 74 meV per formula unit on average).", "In undoped crystals, on 24 barriers (of 106 meV per formula unit on average), the differences from the RPA are 5% for r²SCAN+rVV10, 7% for r²SCAN, 5% for PBEsol, 9% for LDA and 12% for HSE06.", "The free path is searched twice, the second time harder, and the lower sound one is kept. ", "Our DFT code warns that the Berry phases' mesh is coarse, but 2×2×4 k-points changed 15 polarisations by 0.3% at most.", "Another quasi-random arrangement of the dopants changed 48 uniform barriers by 11% on average, and 37 meV per formula unit at most."], "doubts": ["Some of these results are doubtful; see the notes after them."], "starting_state": {"r²SCAN+rVV10": {"a_b_c_A": [5.238, 5.029, 5.067], "volume_per_cation_site_A3": 33.37, "by_element": {"Lu": {"coordination": 6.3, "bond_A": 2.214, "bader_charge_e": 2.21}, "Hf": {"coordination": 6.7, "bond_A": 2.129, "bader_charge_e": 2.73}, "O": {"coordination": 3.4, "bond_A": 2.132, "bader_charge_e": -1.37}}, "mean_anion_shifts_from_fluorite_A": {"tetragonal_along_a": 0.341, "polar_along_c": 0.273, "antipolar_along_c": 0.272}}, "gap_eV": {"r²SCAN+rVV10": 3.81, "HSE06": 4.96}}, "uniform_reversal": {"by the tetragonal structure": {"motion": "The threefold oxygens go back through their fluorite sites, and the same layers end polar.", "barrier_meV_per_formula_unit": {"r²SCAN+rVV10": 65.9, "r²SCAN": 65.9, "PBEsol": 61.9, "LDA": 61.2, "HSE06": 60.7}, "polarisation_uC_per_cm2": {"r²SCAN+rVV10": 49.7, "r²SCAN": 48.1, "PBEsol": 50.1, "LDA": 52.3}, "steepest_slope_as_a_field_there_and_back_MV_per_cm": {"r²SCAN+rVV10": [17.6, 14.0], "r²SCAN": [17.1, 13.8], "PBEsol": [17.4, 13.4], "LDA": [17.3, 13.9]}, "reversed_state's_energy_meV_per_formula_unit": {"r²SCAN+rVV10": 11.5, "r²SCAN": 11.4, "PBEsol": 10.5, "LDA": 10.3}, "r²SCAN+rVV10": {"tetragonal_minimum": "a distorted one, in which only 61% of the Hf and Zr that could have eight bonds keep them", "anions'_mean_travel_against_the_cations_A": 0.541, "effective_charge_of_an_anion_over_that_travel_e": -1.95, "images": {"charge_switched_uC_per_cm2": [0.0, 6.5, 13.2, 20.6, 28.7, 39.1, 46.5, 56.7, 68.7, 77.4, 85.6, 92.8, 99.4], "energy_meV_per_formula_unit": [0.0, 10.8, 34.6, 56.2, 63.5, 56.9, 51.8, 58.0, 65.9, 59.5, 41.2, 20.8, 11.5], "largest_force_left_eV_per_A": 0.04}}, "top": {"r²SCAN+rVV10": {"a_b_c_A": [5.199, 5.066, 5.073], "volume_per_cation_site_A3": 33.41, "by_element": {"Lu": {"coordination": 6.7, "bond_A": 2.231, "bader_charge_e": 2.22}, "Hf": {"coordination": 6.3, "bond_A": 2.123, "bader_charge_e": 2.73}, "O": {"coordination": 3.3, "bond_A": 2.13, "bader_charge_e": -1.37}}, "mean_anion_shifts_from_fluorite_A": {"tetragonal_along_a": 0.281, "polar_along_c": -0.096, "antipolar_along_c": -0.082}}, "gap_eV": {"r²SCAN+rVV10": 4.41, "HSE06": 5.6}}}, "with the layers changing roles": {"motion": "The spacer layers turn polar as the polar ones turn into spacers. Halfway is the Pbcn structure, or the tetragonal one where the antipolar shift vanishes.", "barrier_meV_per_formula_unit": {"r²SCAN+rVV10": 99.9, "r²SCAN": 72.4, "PBEsol": 95.8, "LDA": 141.2, "HSE06": 59.0}, "HSE06_along_the_band": {"about": "The r²SCAN+rVV10 top is image 8, where the start is 0. HSE06 was run on each inner image whose r²SCAN+rVV10 energy over the start is positive and exceeds 80% of HSE06's at that top, and its highest counts as its top. Its own path wasn't relaxed.", "energy_by_image_meV_per_formula_unit": {"2": 34.7, "3": 51.3, "4": 46.7, "5": 34.6, "6": 26.7, "7": 39.0, "8": 55.6, "9": 59.0, "10": 43.0}}, "another_way": "In r²SCAN+rVV10 this band keeps an antipolar shift halfway, as the Pbcn structure does. A second band to the same state, begun by the tetragonal structure, has a barrier of 67.4 meV per formula unit. So this route's other values aren't for the lowest way to that state.", "polarisation_uC_per_cm2": {"r²SCAN+rVV10": 50.1, "r²SCAN": 48.1, "PBEsol": 49.9, "LDA": 52.2}, "steepest_slope_as_a_field_there_and_back_MV_per_cm": {"r²SCAN+rVV10": [17.9, 15.8], "r²SCAN": [14.6, 12.9], "PBEsol": [17.0, 14.8], "LDA": [21.9, 18.2]}, "reversed_state's_energy_meV_per_formula_unit": {"r²SCAN+rVV10": 13.4, "r²SCAN": 13.3, "PBEsol": 14.3, "LDA": 15.4}, "antipolar_shift_near_halfway_A": {"r²SCAN+rVV10": 0.39, "r²SCAN": 0.39, "PBEsol": 0.39, "LDA": 0.37}, "r²SCAN+rVV10": {"anions'_mean_travel_against_the_cations_A": 0.545, "effective_charge_of_an_anion_over_that_travel_e": -1.94, "images": {"charge_switched_uC_per_cm2": [0.0, 9.7, 20.3, 30.4, 40.3, 45.9, 49.9, 52.2, 58.6, 67.9, 78.5, 89.8, 100.1], "energy_meV_per_formula_unit": [0.0, 16.6, 55.0, 85.0, 95.0, 92.8, 91.6, 94.9, 100.0, 91.2, 62.5, 27.2, 13.4], "largest_force_left_eV_per_A": 0.06}}, "top": {"r²SCAN+rVV10": {"a_b_c_A": [5.512, 5.011, 5.138], "volume_per_cation_site_A3": 35.48, "by_element": {"Lu": {"coordination": 5.6, "bond_A": 2.195, "bader_charge_e": 2.22}, "Hf": {"coordination": 5.7, "bond_A": 2.082, "bader_charge_e": 2.73}, "O": {"coordination": 2.9, "bond_A": 2.088, "bader_charge_e": -1.37}}, "mean_anion_shifts_from_fluorite_A": {"tetragonal_along_a": 0.473, "polar_along_c": -0.053, "antipolar_along_c": 0.313}}, "gap_eV": {"r²SCAN+rVV10": 4.02, "HSE06": 5.19}}}, "across the cation planes": {"motion": "The threefold oxygens go on through a plane of cations, by the Pbcm structure. That moves charge the opposite way to the other two routes.", "barrier_meV_per_formula_unit": {"r²SCAN+rVV10": 168.5, "r²SCAN": 180.6, "PBEsol": 169.2, "LDA": 166.7, "HSE06": 197.8}, "polarisation_uC_per_cm2": {"r²SCAN+rVV10": 67.3, "r²SCAN": 68.3, "PBEsol": 67.0, "LDA": 66.8}, "steepest_slope_as_a_field_there_and_back_MV_per_cm": {"r²SCAN+rVV10": [18.9, 17.8], "r²SCAN": [19.6, 19.2], "PBEsol": [19.0, 18.4], "LDA": [19.7, 18.7]}, "reversed_state's_energy_meV_per_formula_unit": {"r²SCAN+rVV10": 2.5, "r²SCAN": 2.6, "PBEsol": 2.4, "LDA": 2.3}, "r²SCAN+rVV10": {"anions'_mean_travel_against_the_cations_A": 0.701, "effective_charge_of_an_anion_over_that_travel_e": -2.03, "images": {"charge_switched_uC_per_cm2": [0.0, 7.5, 17.9, 31.5, 48.4, 67.4, 86.0, 102.8, 116.9, 127.2, 134.6], "energy_meV_per_formula_unit": [0.0, 9.7, 45.3, 97.1, 146.6, 168.4, 147.3, 96.2, 44.0, 12.1, 2.5], "largest_force_left_eV_per_A": 0.06}}, "top": {"r²SCAN+rVV10": {"a_b_c_A": [5.272, 4.985, 4.964], "volume_per_cation_site_A3": 32.61, "by_element": {"Lu": {"coordination": 6.0, "bond_A": 2.215, "bader_charge_e": 2.2}, "Hf": {"coordination": 6.1, "bond_A": 2.111, "bader_charge_e": 2.71}, "O": {"coordination": 3.1, "bond_A": 2.104, "bader_charge_e": -1.36}}, "mean_anion_shifts_from_fluorite_A": {"tetragonal_along_a": 0.357, "polar_along_c": 0.611, "antipolar_along_c": 0.612}}, "gap_eV": {"r²SCAN+rVV10": 3.64, "HSE06": 4.69}}}}, "easiest_uniform_route": {"r²SCAN+rVV10": "by the tetragonal structure or with the layers changing roles (within 2 meV)", "note": "r²SCAN+rVV10 counts the second band with the layers changing roles. The other methods have only the first bands."}, "lowest_free_path_found": {"search": "PET-MAD relaxed 14 paths, towards 3 reversed states. The one that was kept, by its r²SCAN+rVV10 top, began as the route across the cation planes, taken by single rows of oxygen. It has 9 high summits in PET-MAD, of which r²SCAN+rVV10 refined 1. No path began from the second, lower band with the layers changing roles, which might have led to a lower one.", "barrier_meV_per_formula_unit": {"r²SCAN+rVV10": 53.7, "r²SCAN": 58.0, "PBEsol": 52.6, "LDA": 52.0, "HSE06": 63.1}, "PET-MAD": {"deepest_well_on_the_way_under_both_polar_states_meV_per_formula_unit": 11}, "r²SCAN+rVV10": {"barrier_eV_per_cell": 1.72, "barrier_over_the_lowest_uniform_one": 0.81, "rows_of_oxygen_at_the_top": {"under a fifth of the way": 6, "on their way": 2, "over four fifths of the way": 0}}, "top": {"r²SCAN+rVV10": {"a_b_c_A": [5.229, 5.007, 5.059], "volume_per_cation_site_A3": 33.11, "by_element": {"Lu": {"coordination": 6.2, "bond_A": 2.217, "bader_charge_e": 2.2}, "Hf": {"coordination": 6.6, "bond_A": 2.128, "bader_charge_e": 2.72}, "O": {"coordination": 3.4, "bond_A": 2.128, "bader_charge_e": -1.37}}, "mean_anion_shifts_from_fluorite_A": {"tetragonal_along_a": 0.348, "polar_along_c": 0.421, "antipolar_along_c": 0.425}}, "gap_eV": {"r²SCAN+rVV10": 3.82, "HSE06": 4.95}}}, "changes": {"from": "HfO2, stress-free", "the barrier to uniform reversal by the tetragonal structure, in meV per formula unit": {"r²SCAN+rVV10": -19.7, "r²SCAN": -18.7, "PBEsol": -17.9, "LDA": -17.7, "HSE06": -19.5, "methods_agree_on_the_sign": "yes"}, "the barrier to uniform reversal with the layers changing roles, in meV per formula unit": {"r²SCAN+rVV10": 7.1, "r²SCAN": 6.9, "PBEsol": 5.5, "LDA": 6.6, "HSE06": 7.0, "methods_agree_on_the_sign": "yes"}, "the barrier to uniform reversal across the cation planes, in meV per formula unit": {"r²SCAN+rVV10": 0.8, "r²SCAN": -1.4, "PBEsol": -1.3, "LDA": 0.5, "HSE06": -2.3, "methods_agree_on_the_sign": "too close to tell"}, "the barrier on the lowest free path found, in meV per formula unit": {"r²SCAN+rVV10": -7.2, "r²SCAN": -7.4, "PBEsol": -7.4, "LDA": -7.7, "methods_agree_on_the_sign": "yes"}, "the polarisation that reverses by the tetragonal structure, in μC/cm²": {"r²SCAN+rVV10": -4.2, "r²SCAN": -4.1, "PBEsol": -4.3, "LDA": -4.6, "methods_agree_on_the_sign": "yes"}, "the polarisation that reverses across the cation planes, in μC/cm²": {"r²SCAN+rVV10": -0.9, "r²SCAN": -1.0, "PBEsol": -0.7, "LDA": -0.6, "methods_agree_on_the_sign": "yes"}}, "r²SCAN+rVV10_structure_at_the_top_by_the_tetragonal_structure": {"cell_A": [[10.398, 0.0, 0.0], [0.0, 10.133, 0.0], [0.0, 0.0, 10.146]], "fractional_positions": {"Lu": "0.9895 0.0097 0.0279; 0.2489 0.5108 0.2768", "Hf": "0.9941 0.0036 0.5267; 0.0163 0.2538 0.2678; 0.0028 0.2560 0.7756; 0.9931 0.5130 0.0294; 0.9925 0.5006 0.5252; 0.0083 0.7533 0.2729; 0.0027 0.7496 0.7808; 0.2462 0.9986 0.2691; 0.2550 0.9956 0.7657; 0.2387 0.2356 0.0029; 0.2417 0.2445 0.5219; 0.2619 0.5065 0.7778; 0.2448 0.7521 0.0201; 0.2372 0.7386 0.5252; 0.4948 0.0025 0.0190; 0.4888 0.9939 0.5147; 0.5070 0.2390 0.2819; 0.4983 0.2466 0.7713; 0.5164 0.5102 0.0147; 0.4959 0.4984 0.5207; 0.5079 0.7379 0.2753; 0.5055 0.7512 0.7670; 0.7599 0.0064 0.2846; 0.7594 0.0101 0.7774; 0.7360 0.2469 0.0360; 0.7448 0.2464 0.5330; 0.7588 0.5013 0.2799; 0.7603 0.5091 0.7778; 0.7416 0.7602 0.0262; 0.7471 0.7507 0.5253", "O": "0.1442 0.1265 0.1417; 0.0980 0.1106 0.3849; 0.1502 0.1026 0.6315; 0.1092 0.1217 0.8867; 0.1153 0.3736 0.1246; 0.1578 0.3553 0.3810; 0.0830 0.3466 0.6177; 0.1621 0.3599 0.8646; 0.1410 0.6295 0.1364; 0.1015 0.6186 0.3946; 0.1489 0.5994 0.6393; 0.1088 0.6154 0.8899; 0.0994 0.8718 0.1433; 0.1615 0.8619 0.3860; 0.0871 0.8530 0.6311; 0.1566 0.8617 0.8788; 0.3926 0.1640 0.1320; 0.3517 0.1307 0.3897; 0.3990 0.1265 0.6408; 0.3536 0.1243 0.8844; 0.4095 0.3873 0.3714; 0.3421 0.3780 0.6355; 0.4021 0.3779 0.9085; 0.3995 0.6139 0.1477; 0.3619 0.6406 0.4048; 0.3991 0.6235 0.6529; 0.3616 0.6323 0.9003; 0.3367 0.9033 0.1130; 0.4112 0.8936 0.3594; 0.3415 0.8785 0.6215; 0.4073 0.8869 0.8711; 0.6382 0.1106 0.1546; 0.6068 0.1152 0.4060; 0.6458 0.1288 0.6599; 0.5988 0.1397 0.9073; 0.5828 0.3664 0.1435; 0.6587 0.3621 0.3929; 0.5909 0.3736 0.6467; 0.6603 0.3882 0.9032; 0.6526 0.6177 0.1453; 0.6072 0.6116 0.3955; 0.6497 0.6241 0.6472; 0.6109 0.6364 0.8940; 0.5797 0.8545 0.1271; 0.6558 0.8601 0.3821; 0.5916 0.8698 0.6325; 0.6512 0.8878 0.8938; 0.8833 0.1421 0.1611; 0.8530 0.1274 0.4132; 0.8992 0.1302 0.6552; 0.8489 0.1452 0.9012; 0.8457 0.3919 0.1269; 0.9103 0.3861 0.3761; 0.8403 0.3886 0.6335; 0.9168 0.4009 0.8756; 0.8964 0.6331 0.1587; 0.8526 0.6261 0.4081; 0.8994 0.6315 0.6547; 0.8566 0.6367 0.9082; 0.8376 0.8880 0.1391; 0.9074 0.8836 0.3840; 0.8378 0.8930 0.6291; 0.8995 0.8860 0.8774"}}, "notes_on_the_results": {"doubts": ["In LDA the band with the layers changing roles turns sharply at its highest image, which thus wasn't climbing when the band ended. So that barrier is only that image's height, and may be no saddle's."]}, "run_times": ["tighter r²SCAN+rVV10 relaxations of the phases in our DFT code, 15 runs (95 atoms): 56 to 176 s each on 8 vCPUs (AMD EPYC, Intel Xeon).", "one route's r²SCAN+rVV10 relaxations and elastic bands in our DFT code, with starts and steps from PET-MAD, 5 runs (95 atoms): 577 to 1,347 s each on 8 vCPUs (AMD EPYC).", "a search for paths with PET-MAD, and its r²SCAN+rVV10 saddles in our DFT code, 2 runs (95 atoms): 1,123 to 1,748 s each on 16 vCPUs (AMD EPYC).", "r²SCAN+rVV10 single points in our DFT code, with a search for lower electronic states and Bader charges (95 atoms): 1,060 s on 16 vCPUs (AMD EPYC).", "the phases, bands and saddle relaxed again in r²SCAN, in our DFT code, with steps from PET-MAD (95 atoms): 2,403 s on 8 vCPUs (AMD EPYC).", "tighter r²SCAN relaxations of the phases in our DFT code (95 atoms): 560 s on 8 vCPUs (Intel Xeon).", "r²SCAN single points in our DFT code, with a search for lower electronic states (95 atoms): 580 s on 16 vCPUs (AMD EPYC).", "the phases, bands and saddle relaxed again in PBEsol, in our DFT code, with steps from PET-MAD (95 atoms): 1,288 s on 8 vCPUs (AMD EPYC).", "tighter PBEsol relaxations of the phases in our DFT code (95 atoms): 963 s on 8 vCPUs (Intel Xeon).", "PBEsol single points in our DFT code, with a search for lower electronic states (95 atoms): 99 s on 16 vCPUs (AMD EPYC).", "the phases, bands and saddle relaxed again in LDA, in our DFT code, with steps from PET-MAD (95 atoms): 1,894 s on 8 vCPUs (Intel Xeon).", "tighter LDA relaxations of the phases in our DFT code (95 atoms): 215 s on 8 vCPUs (Intel Xeon).", "LDA single points in our DFT code, with a search for lower electronic states (95 atoms): 80 s on 16 vCPUs (AMD EPYC).", "HSE06 single points in our DFT code, with a search for lower electronic states (95 atoms): 80 s on one H200.", "r²SCAN+rVV10 single points in our DFT code, with a search for lower electronic states and Berry phases (95 atoms): 1,211 s on 16 vCPUs (AMD EPYC).", "r²SCAN single points in our DFT code, with a search for lower electronic states and Berry phases (95 atoms): 816 s on 16 vCPUs (AMD EPYC).", "PBEsol single points in our DFT code, with a search for lower electronic states and Berry phases (95 atoms): 299 s on 16 vCPUs (AMD EPYC).", "LDA single points in our DFT code, with a search for lower electronic states and Berry phases (95 atoms): 247 s on 16 vCPUs (AMD EPYC).", "r²SCAN+rVV10 single points in our DFT code, with a search for lower electronic states, 3 runs (95 atoms): 149 to 241 s each on 16 vCPUs (AMD EPYC, Intel Xeon).", "HSE06 single points in our DFT code, with a search for lower electronic states (95 atoms): 90 s on one H100."]}